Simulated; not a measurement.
{"formula": "Ge5Te4Se", "space_group": "C2/m", "property": "refractive index and optical absorption", "method": {"name": "r²SCAN with spin–orbit coupling, by independent particles, with the shift that would give HSE06's gap without the coupling, and without excitons, local fields or phonons", "program": "dft"}, "notes": ["Optical spectrum by independent particles, in the DFT code with r²SCAN and spin–orbit coupling, on the structure that r²SCAN+rVV10 relaxed, without excitons, local fields or phonons. Each transition is smeared by 0.1 eV, which limits how well an onset is placed.", "The remaining notes are on the crystal's structure and ground state.", "With spin–orbit coupling a gap in r²SCAN+rVV10 is usually too narrow, so it needn't be nearer the real one than the gap without."], "caution": "Some of these results are doubtful; see the notes after them.", "values": {"refractive_index_at_589_nm": null, "onset_of_direct_absorption_at_1_per_μm_eV": null}, "structure": {"cell": {"a": 13.752, "b": 4.152, "c": 10.154, "beta": 119.47}, "sites": [["Ge", "2a", 0, 0, 0], ["Ge", "4i", 0.1961, 0, 0.7915], ["Ge", "4i", 0.4053, 0, 0.5943], ["Te", "4i", 0.1962, 0, 0.3038], ["Te", "4i", 0.3963, 0, 0.0964], ["Se", "2c", 0, 0, 0.5]], "relaxed_in": "r²SCAN+rVV10", "starting_structure": "a calculated one from the Alexandria database"}, "ground_state": {"method": "r²SCAN+rVV10", "program": "dft", "energy_above_hull_meV_per_atom": 61, "magnetic_order": "none"}, "notes_on_the_results": {"notes": ["Since the unshifted direct gap with the coupling is so narrow, none of the figures in these notes is given as a value.", "Every transition is moved up by 0.28 eV, which without the coupling would make the least direct gap 0.41 eV, as in HSE06. The coupling narrows r²SCAN's least direct gap by 0.11 eV, to 0.01 eV, which the shift makes 0.30 eV. It narrows r²SCAN's band gap by 0.11 eV, and the same change turns the 0.41 eV in HSE06 into 0.30 eV.", "Averaged over polarisations, absorption reaches 1 per μm (10⁴ cm⁻¹) at 0.30 eV, which is at the band gap of 0.30 eV, and 10 per μm at 0.30 eV. At 589 nm (2.10 eV) it is 196 per μm.", "Up to 7 eV, the mean ε₂ has a peak of 121 at 1.8 eV.", "With the ions held, the mean permittivity is 1416.39 in the static limit, for a long-wave index of 37.63 and a birefringence of 26.885. At 589 nm the mean refractive index is 3.18 (2.84 along b, 3.10 perpendicular to the bc plane and 3.70 along c), with a birefringence of 0.861. That photon's energy lies above the direct gap, so the index there is the real part of a complex one, and can change fast with the wavelength. The mean index doesn't rise from 656 nm to 486, where it is 5.57 and 2.09, so it has no Abbe number.", "Sunlight (AM1.5G) offers 69.0 mA/cm² above the band gap of 0.30 eV, of which a film 500 nm thick on a mirror, with no reflection at its front, absorbs 69.0. With only the radiative loss of a perfect absorber with that gap, the film's efficiency would be 4.9%.", "Without the coupling, by the same functional and shift, absorption would reach 1 per μm at 0.41 eV, which is at its band gap of 0.41 eV; at 589 nm the absorption would be 172 per μm and the index 3.67; the film's efficiency would be 10.1%.", "The shift exceeds the unshifted direct gap with the coupling, so the strength of the absorption near the edge is uncertain. With the coupling the unshifted direct gap is under 0.15 eV. In this sum one k-point at so narrow a gap stands for its whole cell of the mesh, or is missed, so the absorption near the edge and the permittivity can be out several times over.", "The remaining notes are on the crystal's structure and ground state.", "In r²SCAN+rVV10, a gap as narrow as this crystal's is often half the real one, or less."], "on_the_method": {"known_error": "Our tests don't cover a spectrum that fails its checks."}}, "run_times": {"this_property": ["r²SCAN single point, 2 runs (10 atoms): 10 s (48 k-points) and 17 s (144 k-points) on 4 vCPUs (AMD EPYC).", "r²SCAN single point with band energies (10 atoms, 108 k-points, bands at 157 k-points): 16 s on 16 vCPUs (AMD EPYC).", "r²SCAN single point with band energies, 2 runs (10 atoms, 108 k-points): 16 s (bands at 15 k-points) and 22 s (bands at 47 k-points) on 4 vCPUs (AMD EPYC).", "HSE06 single point with band energies, 2 runs (10 atoms, 81 k-points): 47 s (bands at 5 k-points) and 58 s (bands at 7 k-points) on 16 vCPUs (AMD EPYC).", "r²SCAN+SOC single point with band energies (10 atoms, 81 k-points, with a search for the band edges over many further k-points): 23 s on 16 vCPUs (AMD EPYC).", "r²SCAN+SOC ground state and band symmetries (10 atoms, 6×6×6 k-mesh): 59 s on 16 vCPUs (AMD EPYC).", "r²SCAN+SOC single point with independent-particle optics (10 atoms, 144 k-points, 1,152-point k-mesh for the optics, 94 empty bands): 24 min on 16 vCPUs (AMD EPYC).", "r²SCAN single point with independent-particle optics (10 atoms, 144 k-points, 1,152-point k-mesh for the optics, 47 empty bands): 1.7 min on 16 vCPUs (AMD EPYC).", "r²SCAN single point with independent-particle optics (10 atoms, 144 k-points, 47 empty bands): 80 min on 4 vCPUs (AMD EPYC).", "Together these used 13 vCPU-hours."]}}